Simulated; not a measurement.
{"formula": "LiSn2Br6", "space_group": "Pnnm", "property": "Bader charges", "method": {"name": "r²SCAN+rVV10, with Bader's analysis of the density", "program": "our DFT code", "known_error": "In our tests on over 100 crystals, our DFT code's and VASP's mean charges of an element differed by 0.01 e in the median, and by about 0.3 e at most, in perchlorates, where our DFT code's match a calculation with all the electrons."}, "notes": ["A Bader charge is not an oxidation state: in a salt it's usually smaller, and in an alloy it also counts how the atoms share the space.", "Our own script averages the atoms' charges, and gives any maximum of the density on a bond between two like atoms of a non-metal or metalloid to those atoms.", "Electrons between the atoms, as in an electride, count as an atom's unless the density has a maximum there.", "The values leave out spin–orbit coupling."], "caution": "The crystal's structure or ground state is in some doubt; see the notes after the results.", "structure": {"cell": {"a": 6.575, "b": 7.054, "c": 11.873}, "sites": [["Li", "2a", 0, 0, 0], ["Sn", "4f", 0, 0.5, 0.1731], ["Br", "4g", 0.2373, 0.3216, 0], ["Br", "8h", 0.243, 0.8283, 0.1619]], "relaxed_in": "r²SCAN+rVV10", "starting_structure": "a calculated one from the Alexandria database"}, "values": {"mean_charges_e": {"Li": 0.91, "Sn": 1.32, "Br": -0.59}, "mean_basin_volumes_Å3": {"Li": 4.0, "Sn": 20.5, "Br": 38.1}}, "ground_state": {"method": "r²SCAN+rVV10", "program": "our DFT code", "energy_above_hull_meV_per_atom": 72, "magnetic_order": "none"}, "notes_on_the_results": {"notes": ["The remaining notes are on the crystal's structure and ground state.", "In our runs, under 1% of the halogen-rich crystals that began from a measured structure were metals without moments. So the real crystal may distort, split its valences or take moments, and have a gap, though HSE06 seldom opened one in such a metal's own structure."]}, "run_times": {"this_property": ["Our DFT code, r²SCAN+rVV10 single point with Bader charges (18 atoms, 150 k-points): 25 s on 16 vCPUs (Intel Xeon)."]}}